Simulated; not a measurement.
{"title": "On amorphous ZrF₄, one Zr atom takes 3 NMe₂ in exchange for the surface's halide", "sort": "ligand exchange", "process": "A model of a step in thermal atomic layer etching. Materials and reagents are varied systematically, so this pair needn't be a known or workable etch.", "surface": "amorphous ZrF₄. The reacting atom is one of the top Zr atoms, chosen for its low coordination. It starts with 6 F as neighbours, of which 1 F is terminal.", "notation": "Each energy is that of its equation's right side less the left, so it's negative where energy is released. What isn't in square brackets is a gas. NMe₂ is dimethylamide.", "series": [{"series": "On fluorides and fluorinated surfaces, a metal atom takes 3 NMe₂ in exchange for the surface's halide", "what_changes": "the surface", "here": "amorphous ZrF₄"}, {"series": "On surfaces of ZrF₄, a metal atom takes 3 NMe₂ in exchange for the surface's halide", "what_changes": "the face or the site", "here": "amorphous ZrF₄"}, {"series": "On amorphous ZrF₄, one Zr atom takes 3 of an anionic ligand in exchange for the surface's halide", "what_changes": "the ligand", "here": "NMe₂"}, {"series": "On amorphous ZrF₄, one Zr atom takes one NMe₂ after another", "what_changes": "their number", "here": 3}], "method": {"slab": "The slab is the lowest of 16 melts that were quenched within about 25 ps by the learned potential PET-MAD with D3(BJ). Both its sides were relaxed in r²SCAN+rVV10 before its lowest atoms were held. For this record DFT relaxed all but the 29 held atoms of the slab's 105 (Zr₂₁F₈₄), in a periodic cell of 11.80 by 11.80 Å at 90° (1.39 nm²) that is 32.5 Å high.", "dft": "Plane-wave PAW DFT in our DFT code, with a cutoff of 570 eV (around which the plane waves fade out), the Γ point alone, Gaussian smearing of 0.02 eV and a dipole correction. Each gas is one molecule in a box, at the same cutoff. Structures were converged on r²SCAN+rVV10's own forces, to 0.03 eV/Å unless a doubt says otherwise, by our optimiser, in which a learned potential only chooses the next point. Each energy is then a single point with a search for lower electronic states, magnetic ones included. The values in HSE06-D3(BJ), rev-vdW-DF2, RPBE and ωB97M-V are such single points on r²SCAN+rVV10's structures, and not those methods' own minima or saddles. RPBE has no dispersion term, so can put a state that dispersion binds, as it does a large adsorbed molecule, far too high.", "search": "Each changed surface was searched with the potential PET-MAD-S 1.6, learned from r²SCAN without spin, with D3(BJ) added, in 432 to 768 relaxations from random starts, short hot dynamics, ligands placed anew and hops of anions. Only forms in which every ligand is whole and bonded to the reacting atom, and no other metal atom has moved by over 1.6 Å, were counted. Those counts include a deeper search, from new starts and with more moves of anions, for the surface with 2 NMe₂ on its Zr atom and 2 F fewer, the surface with 3 NMe₂ on its Zr atom and 3 F fewer and the surface without its Zr atom and 4 F. Molecules' shapes and spins were searched with the learned potential OrbMol-v2. DFT relaxed the lowest one or few of each, and its own lowest is given. A lower form may exist."}, "known_errors": ["This sort missed our check against the temperatures at which chlorosilanes and TiCl₄ begin to etch fluoride powders, which tests only an order. Over 17 cases, the energy of an atom's whole removal from one flat face in r²SCAN+rVV10 put 28 of 38 like pairs (74%) in the measured order, where the mark was 75% and chance gives 50%. Those cases rest on seven slabs, and no other ligand or sort of surface was tested.", "Those repeats were made without any deeper search. On halides, slabs with 1.5 to 2.1 times the atoms changed 12 cases' energies by 0.076 eV on average (2.1% of their mean size), and by at most 0.22. VASP, on the same structures and where it found the same total moments, changed 26 cases' energies by 0.035 eV on average (1.3% of their mean size), and by at most 0.18. A finer k-mesh changed 24 cases' energies by 0.007 eV on average (0.2% of their mean size), and by at most 0.08.", "With two or more ligands on the atom, one search alone can miss a far lower form. ", "Molecules and crystals passed our check of the changes between like cases, against measured or tabulated enthalpies, which include the vibrations that these energies lack. r²SCAN+rVV10's mean errors, with their shares of the enthalpies' mean size, were 0.17 eV (5%) for 19 sublimations of halides, 0.10 eV (9%) for 13 gaseous dimers and adducts, 0.31 eV (33%) for 9 gas reactions that each exchange two to four F for Cl (half of it from InF₃ alone) and 0.33 eV (35%) for 4 reactions that form gaseous acetylacetonates. In the first two groups its values mostly lie above the enthalpies. On r²SCAN+rVV10's structures the four shares were 4, 8, 50 and 52% in HSE06-D3(BJ); 11, 10, 39 and 46% in rev-vdW-DF2; 43, 42, 41 and 53% in RPBE; 4, 5, 35 and 24% in ωB97M-V.", "Energies are electronic ones, extrapolated to no smearing, with no zero-point, thermal or entropy terms and no spin–orbit coupling. They hold for this slab and coverage, and the slab's size wasn't varied for this case.", "These are differences between minima. No barrier was calculated, nor any decomposition of the ligands, and each gas is the one written molecule, though some would condense or form larger ones."], "doubts": ["An amorphous surface has many unlike sites, and this is one site of one small model."], "values": [{"quantity": "energy to take up the last ligand from its acid", "definition": "[the surface with 2 NMe₂ on its Zr atom and 2 F fewer] + HNMe₂ → [the surface with 3 NMe₂ on its Zr atom and 3 F fewer] + HF", "eV": {"r²SCAN+rVV10": 1.31, "HSE06-D3(BJ)": 1.16, "rev-vdW-DF2": 1.14, "ωB97M-V": 1.3}}, {"quantity": "energy for the atom to leave with its ligands", "definition": "[the surface with 3 NMe₂ on its Zr atom and 3 F fewer] → [the surface without its Zr atom and 4 F] + ZrF(NMe₂)₃", "eV": {"r²SCAN+rVV10": 3.32, "HSE06-D3(BJ)": 3.22, "rev-vdW-DF2": 2.79, "RPBE": 0.9, "ωB97M-V": 3.35}, "agreement": "The 4 methods with dispersion agree on the sign, and span 0.56 eV, or 17% of r²SCAN+rVV10's value. RPBE, without dispersion, has the same sign as r²SCAN+rVV10."}, {"quantity": "energy for the atom to leave as its plain halide", "definition": "[the starting surface] → [the surface without its Zr atom and 4 F] + ZrF₄", "eV": {"r²SCAN+rVV10": 2.97, "HSE06-D3(BJ)": 2.73, "rev-vdW-DF2": 2.39, "ωB97M-V": 2.97}}, {"quantity": "energy of the whole removal from this site", "definition": "[the starting surface] + 3 HNMe₂ → [the surface without its Zr atom and 4 F] + ZrF(NMe₂)₃ + 3 HF", "eV": {"r²SCAN+rVV10": 6.52, "HSE06-D3(BJ)": 6.09, "rev-vdW-DF2": 5.79, "ωB97M-V": 6.55}}, {"quantity": "energy to take up the last ligand from another reagent", "definition": "[the surface with 2 NMe₂ on its Zr atom and 2 F fewer] + Ga(NMe₂)₃ → [the surface with 3 NMe₂ on its Zr atom and 3 F fewer] + GaF(NMe₂)₂", "eV": {"r²SCAN+rVV10": 0.57, "HSE06-D3(BJ)": 0.48, "rev-vdW-DF2": 0.45, "RPBE": 0.41, "ωB97M-V": 0.6}, "agreement": "The 4 methods with dispersion agree on the sign, and span 0.15 eV, or 26% of r²SCAN+rVV10's value. RPBE, without dispersion, has the same sign as r²SCAN+rVV10."}, {"quantity": "energy of the whole removal from this site by that reagent", "definition": "[the starting surface] + 3 Ga(NMe₂)₃ → [the surface without its Zr atom and 4 F] + ZrF(NMe₂)₃ + 3 GaF(NMe₂)₂", "eV": {"r²SCAN+rVV10": 4.31, "HSE06-D3(BJ)": 4.04, "rev-vdW-DF2": 3.72, "ωB97M-V": 4.46}}], "notes": ["In the search for the surface with 2 NMe₂ on its Zr atom and 2 F fewer, the learned potential met a form 0.56 eV below its own lowest, in which a ligand broke up or bonded to another atom than a metal's, and which DFT didn't calculate. That form was passed over, so the state may be metastable.", "In the search for the surface with 3 NMe₂ on its Zr atom and 3 F fewer, the learned potential met a form 0.80 eV below its own lowest, in which a ligand broke up or bonded to another atom than a metal's, and which DFT didn't calculate. That form was passed over, so the state may be metastable.", "With 3 NMe₂, the Zr atom has moved 2.7 Å from its site."], "states": {"about": "All of these are r²SCAN+rVV10's, unless a key names another method. An atom's number is its place in the cell, and a bonded neighbour is any atom within about 1.3 times the sum of the covalent radii. A slab's gap and edges are those of the whole thin slab at its k-points, surface states and underside included, so they aren't the material's own. Where a molecule has no bound empty level, its LUMO is a state of its box. The dipole is the whole cell's, and is positive where its positive end is on top. Numbers differ from state to state. Positions are those of the reacting atom, its ligands and their bonded neighbours, or of the atoms around a vacancy, with the vacuum along +z.", "each": [{"state": "the starting surface", "formula": "Zr₂₁F₈₄", "bonded_neighbours_Å": {"Zr91": "F26 1.87, F61 2.02, F31 2.03, F56 2.04, F35 2.05, F71 2.12"}, "bonds_that_tie_it_to_the_surface_Å": {"Zr91": [2.02, 2.03, 2.04, 2.05, 2.12]}, "bader_charges_e": {"Zr91": 2.89}, "gap_eV": {"r²SCAN+rVV10": 5.57, "HSE06-D3(BJ)": 7.06}, "band_edges_from_the_vacuum_eV": {"r²SCAN+rVV10": {"highest_filled": -10.66, "lowest_empty": -5.09}, "HSE06-D3(BJ)": {"highest_filled": -11.84, "lowest_empty": -4.78}}, "dipole_e_Å": -0.31, "positions_Å": "F26 0.28 5.49 17.56; F31 -1.58 5.10 15.17; F35 2.39 5.20 15.39; F56 0.40 7.38 15.39; F61 0.55 3.36 15.47; F71 0.56 5.50 13.59; Zr91 0.37 5.36 15.69"}, {"state": "the surface with 2 NMe₂ on its Zr atom and 2 F fewer", "formula": "Zr₂₁C₄H₁₂N₂F₈₂", "other_starts_relaxed_by_dft_lie_higher_by_eV": [0.31, 0.31, 0.63], "bonded_neighbours_Å": {"Zr89": "N104 2.00, N113 2.21, F34 2.08, F30 2.08, F69 2.17, F26 2.24, F55 2.69, C106 2.84"}, "bonds_that_tie_it_to_the_surface_Å": {"Zr89": [2.08, 2.08, 2.17, 2.24, 2.69]}, "ligands'_bonds_to_metal_atoms_Å": ["NMe₂: N104–Zr89 2.00", "NMe₂: N113–Zr89 2.21, N113–Zr103 2.36"], "rise_from_its_starting_place_Å": -0.08, "bader_charges_e": {"Zr89": 2.66, "N104": -1.22, "N113": -1.24, "sum over the ligands": -0.89}, "gap_eV": {"r²SCAN+rVV10": 2.06, "HSE06-D3(BJ)": 3.02}, "dipole_e_Å": 0.53}, {"state": "the surface with 3 NMe₂ on its Zr atom and 3 F fewer", "formula": "Zr₂₁C₆H₁₈N₃F₈₁", "other_starts_relaxed_by_dft_lie_higher_by_eV": [0.11, 0.19, 0.23, 1.18, 1.3], "bonded_neighbours_Å": {"Zr88": "N112 2.01, N121 2.03, N103 2.40, F33 2.16, F54 2.16, F20 2.29"}, "bonds_that_tie_it_to_the_surface_Å": {"Zr88": [2.16, 2.16, 2.29]}, "ligands'_bonds_to_metal_atoms_Å": ["NMe₂: N103–Zr88 2.40, N103–Zr92 2.19", "NMe₂: N112–Zr88 2.01", "NMe₂: N121–Zr88 2.03"], "rise_from_its_starting_place_Å": 0.76, "bader_charges_e": {"Zr88": 2.52, "N103": -1.28, "N112": -1.26, "N121": -1.24, "sum over the ligands": -1.44}, "gap_eV": {"r²SCAN+rVV10": 1.89, "HSE06-D3(BJ)": 2.82}, "band_edges_from_the_vacuum_eV": {"r²SCAN+rVV10": {"highest_filled": -5.48, "lowest_empty": -3.59}, "HSE06-D3(BJ)": {"highest_filled": -6.09, "lowest_empty": -3.27}}, "dipole_e_Å": 0.78, "positions_Å": "F20 4.08 7.75 15.14; F33 2.81 5.47 14.58; F54 1.12 7.62 15.37; Zr88 2.65 6.54 16.45; Zr92 4.60 4.41 14.42; N103 4.56 5.09 16.50; C104 4.37 4.00 17.49; C105 5.78 5.85 16.90; H106 4.34 4.43 18.50; H107 5.21 3.30 17.47; H108 3.45 3.47 17.31; H109 6.65 5.19 16.97; H110 5.62 6.32 17.87; H111 6.00 6.63 16.18; N112 1.40 5.39 17.52; C113 1.38 5.08 18.93; C114 0.27 4.80 16.81; H115 2.21 5.56 19.45; H116 1.45 4.00 19.09; H117 0.44 5.42 19.40; H118 0.33 4.99 15.74; H119 0.22 3.72 16.96; H120 -0.68 5.23 17.16; N121 3.20 7.97 17.78; C122 4.32 8.89 17.83; C123 2.18 8.38 18.76; H124 5.10 8.61 17.12; H125 4.77 8.91 18.83; H126 4.00 9.92 17.59; H127 1.29 7.75 18.68; H128 1.87 9.41 18.57; H129 2.57 8.31 19.78"}, {"state": "HNMe₂", "formula": "C₂H₇N", "bonded_neighbours_Å": {"H1": "N2 1.01"}, "bader_charges_e": {"H1": 0.34, "N2": -1.03}}, {"state": "HF", "formula": "HF", "bonded_neighbours_Å": {"H1": "F2 0.92"}, "bader_charges_e": {"H1": 0.72, "F2": -0.72}}, {"state": "the surface without its Zr atom and 4 F", "formula": "Zr₂₀F₈₀", "other_starts_relaxed_by_dft_lie_higher_by_eV": [0.04, 0.15, 0.18, 0.2], "bonded_neighbours_Å": {"F26": "Zr81 1.88", "F67": "Zr86 2.07, Zr82 2.27", "Zr81": "F26 1.88, F5 2.03, F22 2.06, F23 2.13, F55 2.13, F24 2.14, F15 2.39", "Zr82": "8 F at 1.87 to 2.27", "Zr86": "8 F at 2.04 to 2.71", "F34": "Zr90 1.88", "Zr100": "F20 1.88, F30 1.91, F47 2.07, F39 2.08, F45 2.10, F68 2.21", "Zr91": "F40 1.86, F33 2.06, F15 2.08, F19 2.12, F18 2.14, F1 2.26, F58 2.27"}, "gap_eV": {"r²SCAN+rVV10": 5.75, "HSE06-D3(BJ)": 7.24}, "dipole_e_Å": -0.05, "positions_Å": "F26 10.08 4.78 15.34; F34 16.35 15.96 15.55; F67 12.20 6.80 13.77; Zr81 9.21 3.91 13.92; Zr82 11.97 9.03 14.14; Zr86 11.76 6.28 11.81; Zr91 7.92 8.02 14.15; Zr100 13.15 12.91 14.83"}, {"state": "ZrF(NMe₂)₃", "formula": "ZrC₆H₁₈N₃F", "bonded_neighbours_Å": {"Zr1": "F2 1.95, N3 2.04, N21 2.04, N12 2.04"}, "bader_charges_e": {"Zr1": 2.43, "F2": -0.75, "N3": -1.26, "N12": -1.26, "N21": -1.26}, "homo_lumo_gap_eV": {"r²SCAN+rVV10": 4.56, "HSE06-D3(BJ)": 5.16}, "positions_Å": "Zr1 9.11 9.02 9.61; F2 8.39 10.76 9.09; N3 9.46 7.86 7.97; C4 8.32 7.78 7.08; C5 10.62 7.17 7.45; H6 7.99 6.74 6.92; H7 8.53 8.21 6.09; H8 7.46 8.32 7.49; H9 10.43 6.10 7.31; H10 11.46 7.28 8.14; H11 10.93 7.58 6.48; N12 10.87 9.22 10.61; C13 11.81 10.08 9.91; C14 11.36 8.79 11.90; H15 11.40 10.41 8.95; H16 12.76 9.56 9.70; H17 12.05 10.99 10.49; H18 10.62 8.16 12.39; H19 12.28 8.20 11.80; H20 11.58 9.64 12.56; N21 7.81 8.02 10.82; C22 7.18 6.72 10.78; C23 7.34 8.83 11.92; H24 7.56 6.15 9.92; H25 6.09 6.79 10.69; H26 7.39 6.14 11.69; H27 7.82 9.82 11.91; H28 6.25 9.00 11.87; H29 7.57 8.38 12.89"}, {"state": "ZrF₄", "formula": "ZrF₄", "bonded_neighbours_Å": {"Zr1": "F5 1.90, F3 1.90, F2 1.90, F4 1.90"}, "bader_charges_e": {"Zr1": 2.75, "F5": -0.69}}, {"state": "Ga(NMe₂)₃", "formula": "GaC₆H₁₈N₃", "bonded_neighbours_Å": {"Ga1": "N11 1.81, N20 1.81, N2 1.81"}, "bader_charges_e": {"Ga1": 1.65, "N20": -1.27}}, {"state": "GaF(NMe₂)₂", "formula": "GaC₄H₁₂N₂F", "bonded_neighbours_Å": {"Ga1": "F2 1.76, N3 1.79, N12 1.79"}, "bader_charges_e": {"Ga1": 1.75, "F2": -0.75, "N12": -1.28}}]}, "run_times": ["r²SCAN+rVV10 relaxation in our DFT code, with the learned potential PET-MAD choosing the steps, 21 runs (100 to 129 atoms): 66 to 1,199 s each on 16 vCPUs (AMD EPYC, Intel Xeon).", "r²SCAN+rVV10 single point in our DFT code, with a search for lower electronic states, 21 runs (100 to 129 atoms): 83 to 688 s each on 16 vCPUs (AMD EPYC, Intel Xeon, Intel Xeon 6975P-C).", "search for low forms with the learned potential PET-MAD and D3(BJ), 10 runs (100 to 129 atoms): 1,490 to 5,192 s each on 16 vCPUs (AMD EPYC, Intel Xeon).", "rev-vdW-DF2 single point in our DFT code, with a search for lower electronic states, 5 runs (100 to 129 atoms): 84 to 153 s each on 16 vCPUs (AMD EPYC, Intel Xeon).", "RPBE single point in our DFT code, with a search for lower electronic states, 5 runs (100 to 129 atoms): 38 to 95 s each on 16 vCPUs (AMD EPYC, Intel Xeon).", "HSE06-D3(BJ) single point in our DFT code, with a search for lower electronic states, 5 runs (100 to 129 atoms): 17 to 23 s each on one H100.", "ωB97M-V single point in our DFT code, with a search for lower electronic states, 5 runs (100 to 129 atoms): 43 to 83 s each on one H100.", "search for a molecule's low forms with the learned potential OrbMol-v2, 6 runs (2 to 29 atoms): 13 to 111 s each on 8 vCPUs (AMD EPYC, Intel Xeon).", "r²SCAN+rVV10 relaxation of a molecule in our DFT code, with the learned potential OrbMol-v2 choosing the steps, 6 runs (2 to 29 atoms): 12 to 62 s each on 16 vCPUs (AMD EPYC).", "r²SCAN+rVV10 single point of a molecule in our DFT code, with a search for lower electronic states, 3 runs (2 to 10 atoms): 32 to 44 s each on 8 vCPUs (AMD EPYC).", "rev-vdW-DF2 single point of a molecule in our DFT code, with a search for lower electronic states, 3 runs (2 to 10 atoms): 18 to 26 s each on 8 vCPUs (AMD EPYC).", "RPBE single point of a molecule in our DFT code, with a search for lower electronic states, 3 runs (2 to 10 atoms): 9 to 13 s each on 8 vCPUs (AMD EPYC).", "HSE06-D3(BJ) single point of a molecule in our DFT code, with a search for lower electronic states, 2 runs (2 to 10 atoms): 19 to 29 s each on 8 vCPUs (AMD EPYC).", "ωB97M-V single point of a molecule in our DFT code, with a search for lower electronic states, 2 runs (2 to 10 atoms): 66 to 83 s each on 8 vCPUs (AMD EPYC).", "r²SCAN+rVV10 single point of a molecule in our DFT code, with a search for lower electronic states, 3 runs (20 to 29 atoms): 36 to 110 s each on 16 vCPUs (AMD EPYC, Intel Xeon 6975P-C).", "rev-vdW-DF2 single point of a molecule in our DFT code, with a search for lower electronic states, 3 runs (20 to 29 atoms): 24 to 43 s each on 16 vCPUs (AMD EPYC, Intel Xeon).", "RPBE single point of a molecule in our DFT code, with a search for lower electronic states, 3 runs (20 to 29 atoms): 15 to 36 s each on 16 vCPUs (AMD EPYC, Intel Xeon).", "HSE06-D3(BJ) single point of a molecule in our DFT code, with a search for lower electronic states (29 atoms): 56 s on 16 vCPUs (AMD EPYC).", "ωB97M-V single point of a molecule in our DFT code, with a search for lower electronic states (29 atoms): 355 s on 16 vCPUs (AMD EPYC).", "HSE06-D3(BJ) single point of a molecule in our DFT code, with a search for lower electronic states, 3 runs (5 to 28 atoms): 12 to 15 s each on one H200.", "ωB97M-V single point of a molecule in our DFT code, with a search for lower electronic states, 3 runs (5 to 28 atoms): 14 to 29 s each on one H200."]}